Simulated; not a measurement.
{"formula": "Ba2AgGa", "space_group": "P2_1/m", "property": "orbital make-up of the electronic states", "method": {"name": "r²SCAN, with Löwdin's projections of the states", "program": "our DFT code", "known_error": "In our tests on 61 crystals, our DFT code and VASP agreed within 0.05 eV on a centre and 1 point on a share nine times in ten, but another choice of orbitals often changes a share by 10 to 60% of itself, and typically moves a centre by 0.1 eV, or by 0.3 for an early metal's d and 0.7 for a metal's p."}, "notes": ["Our DFT code projects the states on free atoms' orbitals, made orthogonal by Löwdin's method, and our own script averages over energy, so counts and shares are approximate.", "A shell's centre is the mean energy of the middle 80% of its filled states, over all its element's atoms, and its marks are the means around their 10% and 90% points. Its count includes its share of the bonds, so a formally empty shell has one too.", "Energies are from the Fermi level, and states are counted down to −12 eV, or −17 for Ba 5p, Ga 4s and Ga 4p. A shell may have gaps between its marks, so its centre is a mean and needn't be a level. Weight in a distant band can pull a mark far out, and the centre too.", "Densities of states are of both spins, and are converged to about 5%, except beside narrow peaks and in dips. Those at the Fermi level are averaged over about 0.1 eV, so beside a steep edge they take in its tail.", "The rest of the states lies in shells that aren't named, such as most elements' outer s, or in no orbital, as between the atoms. Most metals' empty p shells aren't projected on, so their neighbours' counts and shares take in part of that weight.", "The empty d shell of Ba is projected on for the shares, and not for the counts.", "The d shell of Ba is wide enough to take in part of the neighbours' states, so its weight at the Fermi level can be too high.", "These states are calculated without spin–orbit coupling, which would split Ba 5p."], "structure": {"cell": {"a": 6.268, "b": 4.898, "c": 9.516, "beta": 102.62}, "sites": [["Ba", "2e", 0.2127, 0.25, 0.4219], ["Ba", "2e", 0.7239, 0.25, 0.9341], ["Ag", "2e", 0.6728, 0.25, 0.2757], ["Ga", "2e", 0.18, 0.25, 0.771]], "relaxed_in": "r²SCAN", "starting_structure": "a calculated one from the Alexandria database"}, "values": {"filled_shells": {"Ba 5p": {"electrons_per_atom": 6.0, "centre_eV": -14.34, "lower_mark_eV": -14.6, "upper_mark_eV": -14.1}, "Ag 4d": {"electrons_per_atom": 9.8, "centre_eV": -5.02, "lower_mark_eV": -5.3, "upper_mark_eV": -4.6}, "Ga 4s": {"electrons_per_atom": 1.6, "centre_eV": -5.78, "lower_mark_eV": -6.7, "upper_mark_eV": -2.6}, "Ga 4p": {"electrons_per_atom": 3.3, "centre_eV": -1.13, "lower_mark_eV": -4.5, "upper_mark_eV": -0.2}}, "states_at_the_fermi_level_per_eV_per_atom": 0.35, "mean_states_per_eV_per_atom_in_ranges_from_the_fermi_level": {"−1.5 to 0 eV": 0.65, "−0.3 to 0 eV": 0.62, "0 to 0.3 eV": 0.67, "0 to 1.5 eV": 0.99}, "shares_at_the_fermi_level_percent": {"Ba 5d": 57, "Ga 4p": 28, "Ag 4d": 2, "Ga 4s": 1, "the rest": 12}, "states_at_the_fermi_level_per_eV_per_atom_of_its_element": {"Ba 5d": 0.4, "Ag 4d": 0.022, "Ga 4s": 0.019, "Ga 4p": 0.4}}, "ground_state": {"method": "r²SCAN", "program": "our DFT code", "energy_above_hull_meV_per_atom": 37, "magnetic_order": "none"}, "notes_on_the_results": {"notes": ["Within 1.5 eV of the Fermi level the density of states, per eV and atom and averaged over about 0.1 eV, is highest (1.46) at +1.15 eV. Within 1.5 eV of the Fermi level it is lowest (0.20) at the lower end of that range."]}, "run_times": {"this_property": ["Our DFT code, r²SCAN single point with density of states, 2 runs (8 atoms, 168 k-points, 1,078-point k-mesh for the density of states): 39 to 41 s each on 16 vCPUs (AMD EPYC).", "Of these, the runs added for the analysis of the shells (methods run: r²SCAN) used 11 vCPU-minutes.", "Of these, the runs added for the analysis of the Fermi level (methods run: r²SCAN) used 10 vCPU-minutes.", "A calculation may also rest on runs that weren't added for it."]}}